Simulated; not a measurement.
{"formula": "TiTaRhAu", "space_group": "P4mm", "property": "electric field gradients and quadrupole couplings", "method": {"name": "r²SCAN", "program": "dft", "known_error": "These runs use's own PAW data, which differ from the ground state's."}, "notes": ["The gradients are for atoms at rest. Vzz is the tensor's principal value of largest size. A coupling is the size of eQVzz/h, for the isotope's tabulated quadrupole moment Q (Stone, IAEA, INDC(NDS)-0833, 2021).", "Spin–orbit coupling is left out, which can move the gradients at and beside Ta and Au. In our tests it moved some heavy elements' by next to nothing, and Bi's in Bi₂Se₃ by over half."], "caution": "Some of these results are doubtful; see the notes after them.", "structure": {"cell": {"a": 3.242, "c": 6.207}, "sites": [["Ti", "1a", 0, 0, 0], ["Ta", "1b", 0.5, 0.5, 0.2804], ["Rh", "1a", 0, 0, 0.4894], ["Au", "1b", 0.5, 0.5, 0.7695]], "relaxed_in": "r²SCAN", "starting_structure": "a calculated one from the Alexandria database"}, "values": {"sites": {"Ti": {"Vzz_1e21_V_per_m2": 1.31, "asymmetry": 0.0, "isotope": "49Ti", "quadrupole_coupling_size_MHz": 7.85, "highest_NQR_line_MHz": 1.68}, "Ta": {"Vzz_1e21_V_per_m2": 10.0, "asymmetry": 0.0, "isotope": "181Ta", "quadrupole_coupling_size_MHz": 767, "highest_NQR_line_MHz": 164}, "Rh": {"Vzz_1e21_V_per_m2": -12.9, "asymmetry": 0.0}, "Au": {"Vzz_1e21_V_per_m2": -23.3, "asymmetry": 0.0, "Vzz_axis": "along c", "isotope": "197Au", "quadrupole_coupling_size_MHz": 308, "highest_NQR_line_MHz": 154}}}, "ground_state": {"method": "r²SCAN", "program": "dft", "energy_above_hull_meV_per_atom": 73, "magnetic_order": "none"}, "notes_on_the_results": {"notes": ["By Löwdin's projections in the DFT code, Au's d orbitals hold 9.57 electrons, and dxy + dx²−y² − (dxz + dyz)/2 − dz² is +0.04, with z along the axis of Vzz. These counts move charge from anions to cations, so they compare only between sites with like neighbours, and to about 0.03 electron. A positive imbalance makes Vzz more positive, but uneven p orbitals, which aren't counted, often outweigh it.", "The gradient at Au is less sure than the known error says. Those of linear gold(I) were 11 to 38% too small, and those of square-planar gold(III) up to 1.9 mm/s off, most of all where the measured one is near zero.", "At Ti, Ta and Rh, a coarser mesh of k-points may change the gradient by up to a quarter, or by 0.04 × 10²¹ V/m² where it is small."]}, "run_times": {"this_property": ["r²SCAN single point with electric field gradients (4 atoms, 14,976 k-points): 3.9 min on 4 vCPUs (Intel Xeon).", "r²SCAN single point with electric field gradients on a coarser k-mesh as a check (4 atoms, 5,832 k-points): 70 s on 4 vCPUs (Intel Xeon).", "r²SCAN single point (4 atoms, 3,150 k-points): 32 s on 4 vCPUs (AMD EPYC).", "Together these used 23 vCPU-minutes."]}}